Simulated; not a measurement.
{"formula": "Li2CaGeO4", "space_group": "I-42m", "property": "point defect", "of": {"defect": "F on O's site"}, "method": {"name": "r²SCAN supercell at one k-point, searched from several starting structures in PBEsol, corrected for its size, and set against HSE06's band edges", "program": "VASP 6.6.1, with our DFT code for the band edges and the permittivity, and pydefect 0.10.1 for the correction"}, "notes": ["Charges from +1 to −1 were calculated, in a supercell of 64 atoms whose images lie 9.8 Å apart. There, at one mean-value k-point, away from Γ, VASP relaxed twelve defect structures with PBEsol, and then, with r²SCAN, the best at each charge that the defect held. A relaxation stops, often at its first step in the second functional, once it is predicted to gain under 4 meV more in the first or 8 meV in the second, and that gain is counted. One that runs out of steps may have up to 50 meV left. The size correction (after Kumagai and Oba) uses a static permittivity of 8.2 to 12.1 by axis.", "The remaining notes are on the crystal's structure and ground state.", "The gap in r²SCAN is typically 20 to 30% too narrow, by our tests."], "caution": "Some of these results are doubtful; see the notes after them.", "structure": {"cell": {"a": 5.124, "c": 6.583}, "sites": [["Li", "4d", 0, 0.5, 0.25], ["Ca", "2a", 0, 0, 0], ["Ge", "2b", 0, 0, 0.5], ["O", "8i", 0.2019, 0.2019, 0.3508]], "relaxed_in": "r²SCAN", "starting_structure": "a measured one from the Crystallography Open Database"}, "values": {"host_band_gap_eV": 6.17, "stable_charges": [1, -1], "transition_levels": [{"charges": "+1/-1", "above_valence_band_eV": 4.49, "below_conduction_band_eV": 1.69}], "formation_energy_with_fermi_level_at_valence_band_top_eV": {"+1": -2.1, "0": 2.67, "-1": 6.87}, "formation_energy_with_fermi_level_in_mid_gap_eV": 0.99, "growth_for_these_energies": {"favours_the_defect": "most", "chemical_potentials_from_elements_at_0_K_eV": {"F": -4.45, "O": -2.99}, "in_equilibrium_with": ["elemental Ge", "solid CaF₂ from the Materials Project", "solid LiF from the Materials Project"]}, "capture_of_a_carrier": {"charge_before": -1, "captures": "hole", "zero_phonon_line_eV": 4.2, "relaxation_energy_eV": 1.5, "mean_phonon_energy_meV": 55, "huang_rhys_factor": 27.3, "classical_barrier_to_nonradiative_capture_eV": 1.22, "emission_peak_if_radiative_eV": 2.7, "emission_width_at_300_K_eV": 0.76}}, "ground_state": {"method": "r²SCAN", "program": "our DFT code", "energy_above_hull_meV_per_atom": 0, "magnetic_order": "none"}, "notes_on_the_results": {"notes": ["Aligned by the mean electrostatic potential, HSE06's valence-band top lies 0.83 eV below r²SCAN's, and its conduction-band bottom 0.25 eV above r²SCAN's, whose gap is 5.09 eV with the supercell's settings. Unless it is said below, a deep level stays put while those edges move, so its depth changes by that edge's shift.", "The level (+1/−1) takes more than one electron at once (negative U), and there the charge 0 lies 0.28 eV higher.", "At a charge of +1, it has 1 Ge at 1.91 Å, 2 Li at 2.06 Å and 1 Ca at 2.50 Å, where O had 1 Ge at 1.76 Å, 2 Li at 1.96 Å and 1 Ca at 2.37 Å. At a charge of −1, it has 2 Li at 1.89 Å, 2 Ge at 2.17 to 2.66 Å and 2 Ca at 2.24 to 2.71 Å, where O had 1 Ge at 1.76 Å, 2 Li at 1.96 Å and 1 Ca at 2.37 Å, and lies 1.1 Å off the site.", "At a charge of −1 the defect can capture a hole from the valence-band top, which frees 4.20 eV. The atoms then move, by 5.6 amu^½ Å in mass-weighted distance, and give 1.50 eV to phonons, so the emission peaks at 2.70 eV. Of that relaxation, 0.45 eV is the correction for the cell's size, mostly for the ions' polarisation beyond it. The motion and its forces are only those within the cell. By the forces that set off that motion, the phonons' mean energy is 55 meV, and so the Huang–Rhys factor is 27. That makes the band 0.68 eV wide at half its height in the cold, and 0.76 eV at 300 K. The two states' parabolas cross 1.2 eV up, which is the classical barrier to capture without light. Any error in HSE06's gap passes into these energies. This capture is at the level (0/−1), 4.20 eV above the valence-band top and 1.97 eV below the conduction-band bottom. That isn't among the levels above, since the state at a charge of 0 misses being stable by 0.28 eV where it comes nearest. In that state, with one unpaired electron and 41% of the atoms' spin on one Ge, it has 2 Li at 1.91 Å and 1 Ca at 2.26 Å, where O had 1 Ge at 1.76 Å, 2 Li at 1.96 Å and 1 Ca at 2.37 Å (of which 1 Ge is now 2.34 Å away), and lies 0.5 Å off the site. Stiff modes rule the phonons' mean energy, so the Huang–Rhys factor is a lower bound. The hole is taken from its band's edge, though by this method it first traps itself in this crystal, by 0.67 eV, which would lower the zero-phonon line by as much. In our tests in GaN, this method's emission peaks were 0.15 to 0.9 eV too low.", "F₂ and O₂ are taken as no richer than at 1000 K and 1 bar, and all else is at 0 K. With the Fermi level less than 2.10 eV above the valence-band top its energy is below zero, so it would form until it had pushed the Fermi level back.", "Only the nearest neighbours are listed, so longer bonds may be left out. HSE06 often makes so wide a gap too narrow, by a few tenths of an eV or, in the widest, by over 2 eV, so levels may lie further from one edge or both than is given, and one just inside the true gap may be missed. The edges' error also passes into the formation energies of charged states, and of those with a shallow or localised carrier."], "on_the_method": {"known_error": "Twenty donors' levels were 0.15 eV from measured ones on average, but the seven deeper than 0.1 eV were 0.4 off and the worst 1.4; formation energies were 0.5 eV off for Schottky and Frenkel pairs, nearly all in halides, and a like calculation of neutral oxygen vacancies was 0.8 eV off."}}, "run_times": {"this_property": ["Our DFT code, r²SCAN single point (8 atoms, 5×5×5 k-mesh): 5 s on 4 vCPUs (AMD EPYC).", "Our DFT code, HSE06 single point with band energies (8 atoms, 75 k-points, bands at 3 k-points): 18 s on 16 vCPUs (AMD EPYC).", "Our DFT code, r²SCAN single point with band energies (8 atoms, 6×6×6 k-mesh, bands at 4 k-points): 7 s on 4 vCPUs (AMD EPYC).", "Our DFT code, r²SCAN DFPT Γ-point phonons, permittivity and Born charges with their ground state (8 atoms, 5×5×5 k-mesh, further k-points of its own for the field's response): 22 s on 4 vCPUs (AMD EPYC).", "pydefect, finite-size charge corrections, 12 runs: 2 s each on 4 vCPUs, summing to 24 s.", "Its runs, timed or not, include those on the perfect crystal, and any on an element, but not those behind its hull of competing phases."]}}